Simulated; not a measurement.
{"formula": "PbTi3O7", "space_group": "P2_1/m", "property": "point defect", "of": {"defect": "F on O's site", "site": ["O", "2e", 0.8324, 0.25, 0.9443]}, "method": {"name": "HSE06 supercell at one k-point, with the atoms held where r²SCAN left them after a search in PBEsol, and corrected for its size", "program": "VASP 6.6.1, with our DFT code for the band gap and the permittivities, and pydefect 0.10.1 for the correction", "known_error": "Twenty donors' levels were 0.13 eV from measured ones on average, but the eight deeper than 0.1 eV were 0.3 off and the worst 1.2."}, "notes": ["Only the nearest neighbours are listed, so longer bonds may be left out.", "In such a compound of Pb and Ti, HSE06's gap may be too wide as well as too narrow, and the levels' depths err with it.", "The remaining notes are on the crystal's structure and ground state.", "The gap in r²SCAN is typically 20 to 30% too narrow, by our tests."], "caution": "Some of these results are doubtful; see the notes after them.", "values": {"host_band_gap_eV": 3.31, "stable_charges": null, "transition_levels": [{"charges": "+1/0", "above_valence_band_eV": null, "below_conduction_band_eV": null}]}, "structure": {"cell": {"a": 6.608, "b": 3.805, "c": 10.756, "beta": 98.2}, "sites": [["Pb", "2e", 0.0043, 0.25, 0.1503], ["Ti", "2e", 0.2537, 0.25, 0.6553], ["Ti", "2e", 0.5516, 0.25, 0.8986], ["Ti", "2e", 0.6942, 0.25, 0.5653], ["O", "2e", 0.2505, 0.25, 0.8237], ["O", "2e", 0.3556, 0.25, 0.4788], ["O", "2e", 0.4739, 0.25, 0.0732], ["O", "2e", 0.566, 0.25, 0.7143], ["O", "2e", 0.7444, 0.25, 0.383], ["O", "2e", 0.8324, 0.25, 0.9443], ["O", "2e", 0.9552, 0.25, 0.6291]], "relaxed_in": "r²SCAN", "starting_structure": "a calculated one from the Materials Project"}, "ground_state": {"method": "r²SCAN", "program": "our DFT code", "energy_above_hull_meV_per_atom": 0, "magnetic_order": "none"}, "notes_on_the_results": {"notes": ["Charges from +1 to −1 were calculated, in a supercell of 88 atoms whose images lie 10.1 Å apart. There, at one mean-value k-point, away from Γ, VASP relaxed nine defect structures with PBEsol, and then, with r²SCAN, the best at each charge that the defect held. A relaxation stops, often at its first step in the second functional, once it is predicted to gain under 4 meV more in the first or 8 meV in the second, and that gain is counted. One that runs out of steps may have up to 50 meV left. The size correction (after Kumagai and Oba) uses a static permittivity of 32 to 65 by axis. Of three sites it is on the one that is lowest at a charge of +1, by 0.33 and 0.80 eV in PBEsol. Its other charges were started only there, and on another site its levels may differ. Of the seven sites that O has, only three were calculated.", "VASP then ran HSE06 on two of the defect's structures and on the perfect cell, with the atoms held. Those are the states that were stable in r²SCAN or might become so, and the hybrid hasn't tested any other charge. The valence-band top is the perfect cell's highest level, moved by r²SCAN's step from its k-point to the true top, and the gap of 3.3 eV is HSE06's by our DFT code. These values leave out spin–orbit coupling, which hardly changes the ground state's gap.", "The study in r²SCAN has these doubts. An electron traps itself beside it by 0.29 eV, and in the perfect crystal by perhaps 0.26 eV, so the defect hardly binds it, and the energy and levels at a charge of 0 aren't counted. The hybrid ran only on its structures, so a level beside a charge of 0 isn't settled here either.", "As the Fermi level rises through the gap, the defect's charge seems to go from +1 to 0. (+1/0) isn't settled, and came out 2.97 eV above the valence-band top and 0.34 eV below the conduction-band bottom. No negative state was found to be stable in the gap (but no starting structure put a second electron into the first one's distortion).", "Counting from the valence-band top, the study from r²SCAN's energies, in the same gap, has (+1/0) at 3.02 eV. That study's energy at a charge of 0 isn't plain r²SCAN's, whose self-interaction tends to spread a carrier. The trapped electron's energy is taken from its orbital, as calculated in the same structure without that carrier. Not all of that study's levels are settled.", "At a charge of +1, it has 1 Ti at 2.06 Å and 1 Pb at 2.45 Å, where O had 1 Ti at 1.85 Å and 1 Pb at 2.34 Å. At a charge of 0, with one unpaired electron and 70% of the atoms' spin on one Ti, it has 1 Ti at 2.07 Å and 1 Pb at 2.44 Å, where O had 1 Ti at 1.85 Å and 1 Pb at 2.34 Å.", "At a charge of −1 the extra electrons spread widely from each of the search's usual starting structures that settled in PBEsol, whose conduction band lies too low. So three distorted starting structures were relaxed again at a k-point where that band lies 0.09 eV higher. None gave a settled structure with those electrons localised in the gap. A DX centre isn't ruled out."]}, "run_times": {"this_property": ["Our DFT code, r²SCAN single point (22 atoms, 36 k-points): 9 s on 4 vCPUs (AMD EPYC).", "Our DFT code, HSE06 single point with band energies (22 atoms, 36 k-points, bands at 5 k-points): 2.2 min on 16 vCPUs (AMD EPYC).", "Our DFT code, r²SCAN single point with band energies (22 atoms, 80 k-points, bands at 4 k-points): 13 s on 4 vCPUs (AMD EPYC).", "Our DFT code, r²SCAN DFPT Γ-point phonons, permittivity and Born charges with their ground state (22 atoms, 60 k-points, further k-points of its own for the field's response): 64 s on 16 vCPUs (AMD EPYC).", "pydefect, finite-size charge corrections, 12 runs: 2 to 4 s each on 4 vCPUs, summing to 28 s.", "Its runs, timed or not, include those on the perfect crystal, and the semilocal search for the defect's structures."]}}